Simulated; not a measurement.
{"formula": "Ca3Pt2Si4", "space_group": "C2/m", "property": "plasma frequency and Fermi velocity", "method": {"name": "r²SCAN", "program": "The DFT code and BoltzTraP2 26.3.1", "known_error": "In our tests on 28 metals, its plasma frequencies missed the measured ones by 13% in the median and were mostly too high, most of all in the magnets Fe and FeSn, at 1.7 and 2.6 times the measured."}, "notes": ["BoltzTraP2 interpolated the bands from 853 irreducible k-points. The sums over the Fermi surface are at 300 K, without spin–orbit coupling. The plasma frequency is Drude's, unscreened. All electrons are taken to have one mean free path λ, which isn't calculated. Correlations that make electrons heavier are left out."], "structure": {"cell": {"a": 10.955, "b": 4.059, "c": 8.647, "beta": 108.67}, "sites": [["Ca", "2a", 0, 0, 0], ["Ca", "4i", 0.3915, 0, 0.3138], ["Pt", "4i", 0.3292, 0, 0.6932], ["Si", "4i", 0.1416, 0, 0.4322], ["Si", "4i", 0.2786, 0, 0.9397]], "relaxed_in": "r²SCAN", "starting_structure": "a calculated one from the Alexandria database"}, "values": {"plasma_frequency_eV": 3.89, "rms_fermi_velocity_1e5_m_per_s": 5.53, "resistivity_times_mean_free_path_1e-16_ohm_m2": 19.3, "lowest_plasma_frequency_eV": 2.64, "highest_plasma_frequency_eV": 5.16, "resistivity_times_mean_free_path_along_best_axis_1e-16_ohm_m2": 11.5, "resistivity_times_mean_free_path_along_worst_axis_1e-16_ohm_m2": 36.5}, "ground_state": {"method": "r²SCAN", "program": "dft", "energy_above_hull_meV_per_atom": 85, "magnetic_order": "none"}, "notes_on_the_results": {"notes": ["The plasma frequency is 5.16 eV along b, 3.44 at 17° from c and 2.64 at 17° from the normal to the bc plane, with a root mean square of 3.89. On their own k-mesh, these sums have 0.38 states per eV and atom at the Fermi level.", "The resistivity times λ is 11.5 × 10⁻¹⁶ Ω m² along b, 24.3 at 7° from c and 36.5 at 7° from the normal to the bc plane, with a harmonic mean of 19.3.", "The remaining notes are on the crystal's structure and ground state.", "Another structure of this formula, one from Alexandria in space group C2/m too but with its atoms arranged differently, lies 74 meV per atom below the crystal."]}, "run_times": {"this_property": ["r²SCAN single point with band energies, 5 runs (9 atoms, 240 k-points): from 9 s (bands at 134 k-points) to 23 s (bands at 853 k-points) on 16 vCPUs (Intel Xeon), summing to 80 s.", "BoltzTraP2, band interpolation and Boltzmann transport, 3 runs (9 atoms, 5 bands): from 2 s (134 irreducible k-points) to 4 s (853 irreducible k-points) on 4 vCPUs (AMD EPYC), summing to 9 s.", "Together these used 22 vCPU-minutes."]}}